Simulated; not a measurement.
{"formula": "PuOsB2", "space_group": "Pnma", "property": "magnetic ground state among collinear orders", "method": {"name": "r²SCAN", "program": "dft", "known_error": "On compounds of Ce, Yb and the actinides in our tests, it told rightly whether a magnet has a net moment or is an antiferromagnet in 29 of 41, and gave moments to 30 of 43 that have no magnetic order."}, "notes": ["The moments are spins alone, and a site's is that within a sphere whose radius is about 0.4 of its atom's shortest bond.", "The values with spin–orbit coupling rest on a further run, with no atom moved and the spins started along c. All the others leave it out.", "The polarisation is averaged over about 0.1 eV.", "A partly filled 5f shell has several states in r²SCAN, and a calculation can end in one that is up to 0.1 eV per atom above the lowest, with another gap and another ranking of the magnetic orders. In our tests, r²SCAN's volumes for metals with moments on plutonium ran from 6% too small to 10% too large.", "The moments on plutonium are the spins alone, without the orbital moment, which opposes the spin and is usually as large or larger. The real moments on plutonium, and their order, may be quite different, and in many such metals they vanish. With five 5f electrons plutonium's real moment is about 1 μB at most, and with six it is zero, so a larger spin here doesn't mean a larger real moment.", "DFT can miss strong correlation in the 5f bands of plutonium, so the real states at the Fermi level may be quite different.", "r²SCAN can give a metal moments that are too large, or that the real one lacks, and can choose the wrong order."], "caution": "Some of these results are doubtful; see the notes after them.", "values": {"magnetic_order": "ferromagnetic", "kind_of_order_is_decided_in_this_method": true, "net_moment_μB_per_formula_unit": 4.21, "magnetisation_T": 0.98, "site_moments_μB": {"Pu": 4.11, "Os": -0.21, "B": -0.04}, "spin_polarisation_at_fermi_level_percent": 42, "with_spin_orbit": {"sizes_of_spin_moments_μB": {"Pu": 3.87, "Os": 0.18}, "net_spin_moment_μB_per_formula_unit": 4.01}, "without_it_on_the_same_k_points": {"sizes_of_spin_moments_μB": {"Pu": 4.11, "Os": 0.21}, "net_spin_moment_μB_per_formula_unit": 4.21}, "list_of_orders": [{"order": "parallel spins", "energy_meV_per_magnetic_atom": 0}, {"order": "spins opposed in none of the Pu–Pu pairs at 3.12 Å, half at 3.37 Å and none at 6.02 Å", "energy_meV_per_magnetic_atom": 9.9}, {"order": "spins opposed in half of the Pu–Pu pairs at 3.12 Å, none at 3.37 Å and half at 6.02 Å", "energy_meV_per_magnetic_atom": 10.4}, {"order": "spins opposed in half of the Pu–Pu pairs at 3.12 Å, half at 3.37 Å and half at 6.02 Å", "energy_meV_per_magnetic_atom": 14.7}, {"order": "spins opposed in all of the Pu–Pu pairs at 3.12 Å, all at 3.37 Å and all at 6.02 Å", "energy_meV_per_magnetic_atom": 20}]}, "structure": {"cell": {"a": 5.784, "b": 5.358, "c": 6.468}, "sites": [["Pu", "4c", 0, 0.25, 0.1585], ["Os", "4c", 0.312, 0.25, 0.8133], ["B", "8d", 0.1316, 0.0866, 0.5355]], "relaxed_in": "r²SCAN", "starting_structure": "a calculated one from the Materials Project"}, "ground_state": {"method": "r²SCAN", "program": "dft", "energy_above_hull_meV_per_atom": 0}, "notes_on_the_results": {"notes": ["By their coarse meshes of k-points, the list's energies can be several meV off.", "This is the lowest state found from 12 collinear starts. The list's distances and energies, per Pu, are from rougher runs with fewer k-points, on the structure relaxed from parallel spins. With the two compared states relaxed and with the full k-points, the best other state of short period lies 8.4 meV per Pu higher. An order that turns over less often, as with two layers up and two down, lies closer to parallel spins, at +7.5 meV per Pu with the full k-points, but isn't counted as the best other state. The list leaves out further states, from +16.7 up."]}}